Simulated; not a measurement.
{"material": "amorphous B₄₂Si₃₀C₂₁H₇ at 2.500 g/cm³", "nominal_atomic_percent": {"B": 42.0, "C": 21.0, "H": 7.0, "Si": 30.0}, "how_its_cells_were_made": "Learned potentials (NEPs) cooled 6 melts of about 104 atoms (starting temperature 2700 to 3500 K) at 6 to 120 K/ps, at the stated density. Of several coolings of each, the amorphous one of lowest energy was annealed by the learned potential PET-MAD. The amorphous ones were 3 from NEP89 and 3 from the NEP fitted to PBEsol. VASP, in r²SCAN+rVV10 without spin, then relaxed each glass's atoms at 0 K. Springs hindered gas molecules from forming while it was hot. The density is an input. So fast a quench leaves far more dangling bonds than a real film has, and the composition may really crystallise or unmix.", "cell": "Number 6 of 6. One cell's values scatter about the glass's.", "atoms_in_the_cell": {"B": 44, "C": 22, "H": 8, "Si": 31}, "structure": {"method": "A learned potential's quench, last relaxed in r²SCAN+rVV10 by our DFT code.", "cubic_cell_side_angstrom": 10.244, "positions_angstrom": {"B": [[3.31, 7.55, 2.95], [1.53, 6.47, 5.83], [6.12, 4.39, 3.09], [9.59, 9.2, 2.9], [8.55, 6.31, 3.76], [9.29, 4.78, 3.18], [8.84, 7.53, 2.5], [9.81, 5.94, 10.22], [9.83, 7.49, 3.82], [5.59, 5.19, 7.04], [1.99, 9.79, 0.11], [8.81, 7.21, 0.64], [0.73, 9.26, 6.02], [10.07, 7.48, 9.7], [1.16, 3.14, 1.97], [1.0, 4.8, 2.91], [1.86, 3.49, 3.72], [0.25, 4.15, 4.34], [7.52, 7.93, 1.55], [0.31, 5.23, 5.67], [7.16, 7.42, 3.26], [5.87, 6.89, 6.9], [7.78, 9.7, 9.86], [0.49, 7.77, 5.18], [9.71, 8.2, 8.21], [5.78, 8.98, 0.23], [3.15, 6.76, 6.06], [4.15, 9.57, 8.45], [2.03, 1.27, 9.9], [6.01, 5.83, 5.46], [3.29, 5.63, 0.43], [0.76, 5.54, 7.28], [4.29, 6.29, 7.29], [9.71, 2.61, 1.91], [9.9, 6.3, 8.44], [3.48, 0.19, 0.63], [3.81, 6.46, 1.78], [9.16, 6.77, 5.37], [6.8, 5.78, 3.95], [1.8, 2.86, 0.38], [9.17, 8.78, 9.87], [0.89, 9.93, 2.49], [4.32, 5.19, 5.88], [9.13, 3.07, 3.71]], "C": [[0.66, 9.12, 7.6], [2.06, 1.48, 8.34], [7.45, 3.71, 9.62], [7.76, 9.76, 6.04], [6.34, 1.82, 1.41], [8.35, 2.41, 4.89], [3.57, 0.77, 2.1], [8.45, 10.18, 3.36], [4.7, 2.65, 9.01], [0.48, 0.59, 5.66], [1.87, 4.68, 7.96], [3.42, 1.92, 5.78], [5.75, 0.57, 4.31], [5.36, 3.21, 3.78], [4.83, 0.04, 7.28], [9.22, 1.47, 0.86], [7.3, 0.69, 9.06], [7.05, 9.32, 1.02], [9.71, 2.32, 8.04], [6.72, 2.37, 6.88], [4.68, 9.92, 9.94], [8.64, 3.75, 2.25]], "H": [[4.76, 5.89, 4.86], [5.83, 7.23, 5.67], [10.03, 4.86, 0.52], [2.54, 4.32, 7.16], [6.74, 7.6, 7.43], [9.86, 2.09, 3.18], [0.47, 9.47, 3.6], [4.3, 3.2, 1.4]], "Si": [[3.74, 1.67, 7.64], [3.7, 3.59, 0.1], [8.07, 5.43, 9.29], [4.32, 0.23, 5.46], [1.95, 1.41, 2.72], [7.76, 0.68, 1.77], [6.69, 0.54, 7.31], [1.16, 3.11, 8.7], [2.9, 6.16, 8.76], [8.44, 8.16, 6.68], [5.84, 6.09, 2.04], [0.54, 0.79, 7.53], [6.07, 3.57, 8.16], [3.75, 3.54, 4.78], [0.04, 10.18, 0.68], [1.54, 4.84, 0.94], [7.0, 9.37, 4.26], [3.58, 8.25, 4.79], [6.49, 2.25, 5.0], [1.69, 6.52, 3.78], [1.76, 1.73, 4.95], [8.5, 2.98, 6.66], [8.94, 5.28, 6.82], [8.53, 2.08, 9.45], [5.13, 1.54, 2.8], [6.51, 6.94, 10.22], [8.95, 0.66, 5.01], [2.67, 9.21, 2.08], [5.7, 1.27, 9.95], [2.22, 8.6, 8.68], [7.04, 3.57, 1.3]]}}, "density": {"method": "It's an input.", "g_per_cm3": 2.5}, "pressure": {"method": "The static pressure at that density, in r²SCAN+rVV10 by our DFT code.", "known_error": "It was within 1.5 GPa of VASP's in 19 films. It depends on the quench, and isn't a prediction of a deposited film's stress.", "gpa": -2.4}, "thermal_conductivity": {"method": "Calculated by the harmonic theory of Allen and Feldman, in r²SCAN+rVV10 without spin, by our plane-wave PAW DFT code. That relaxed the cell's atoms again at its volume, to 0.003 eV/Å, and found its force constants by perturbation theory, at 500 eV and the k-point (¼, ¼, ¼). They were interpolated to 4×4×4 wavevectors. The long-ranged forces of the Born charges are left out in this cell, where the filled and empty levels at that k-point, which may be a defect's, lie within 0.5 eV, and the levels there are smeared by 0.05 eV. A mode's diffusivity sums its couplings to the others by the heat flux, and we gave that sum's delta function a Gaussian's standard deviation of 1.8 meV, which is four spacings of the lower half of the modes. The modes have Bose–Einstein statistics, and the structure is frozen at every temperature. Anharmonicity, the long free paths of sound waves, any electrons' heat and a film's interfaces are left out.", "known_error": "It failed its check, and can read far too low. For 17 films of silicon nitride, silicon and carbon at room temperature, it gave a median 0.7 of the measured value, and 0.4 to 1.0 for eight in ten. It told them apart no better than one constant does. Hydrogenated silicon came out at a third of the measured value, and a bulk diamond-like carbon at under a tenth. Three carbon films read 0.8 to 1.5 at room temperature, and 0.4 to 0.9 at 100 K.", "cautions": ["Some of these results are doubtful; see the notes after them."], "at_300_k_w_per_m_k": 1.11, "along_x_y_and_z_at_300_k_w_per_m_k": [1.04, 1.01, 1.27], "by_temperature_w_per_m_k": {"100 K": 0.448, "150 K": 0.702, "200 K": 0.887, "250 K": 1.02, "300 K": 1.11, "400 K": 1.22, "500 K": 1.28, "600 K": 1.32}, "notes_on_the_results": {"cautions": ["In this cell, halving or doubling the Gaussian changes the value at 300 K by 10%.", "In this cell, halving or doubling the Gaussian changes the value at 100 K by 24%."]}}, "run_times": ["r²SCAN+rVV10 relaxation, perturbation theory and Allen–Feldman sums in our DFT code (105 atoms): 445 s on 16 vCPUs (AMD EPYC)."]}